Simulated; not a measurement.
{"formula": "Na2LiBiI6", "space_group": "R3", "property": "orbital make-up of the electronic states", "method": {"name": "r²SCAN+rVV10, with Löwdin's projections of the states", "program": "our DFT code", "known_error": "In our tests on 61 crystals, our DFT code and VASP agreed within 0.05 eV on a centre and 1 point on a share nine times in ten, but another choice of orbitals often changes a share by 10 to 60% of itself, and typically moves a centre by 0.1 eV, or by 0.3 for an early metal's d and 0.7 for a metal's p."}, "notes": ["Our DFT code projects the states on free atoms' orbitals, made orthogonal by Löwdin's method, and our own script averages over energy, so counts and shares are approximate.", "A shell's centre is the mean energy of the middle 80% of its filled states, over all its element's atoms, and its marks are the means around their 10% and 90% points. Its count includes its share of the bonds, so a formally empty shell has one too.", "Energies are from the valence-band top, and states are counted down to −17 eV. A shell may have gaps between its marks, so its centre is a mean and needn't be a level. Weight in a distant band can pull a mark far out, and the centre too.", "The shares of the highest filled and the lowest empty state are means over any states that are degenerate with them. Those within 0.3 eV can differ, since a flatter band nearby can outweigh that state.", "The rest of the states lies in shells that aren't named, such as most elements' outer s, or in no orbital, as between the atoms. Most metals' empty p shells aren't projected on, so their neighbours' counts and shares take in part of that weight.", "These states are calculated without spin–orbit coupling, which would split Bi 6p and I 5p.", "The remaining notes are on the crystal's structure and ground state.", "Without spin–orbit coupling, the gap in r²SCAN+rVV10 of a compound of Pb, Bi or Po can be far wider than the real one, as it is in PbTe and Bi₂Te₃.", "With spin–orbit coupling a gap in r²SCAN+rVV10 is usually too narrow, so it needn't be nearer the real one than the gap without."], "values": {"filled_shells": {"Bi 6s": {"electrons_per_atom": 2.0, "centre_eV": -9.87, "lower_mark_eV": -12.3, "upper_mark_eV": -4.0}, "Bi 6p": {"electrons_per_atom": 2.3, "centre_eV": null, "lower_mark_eV": null, "upper_mark_eV": -2.0}, "I 5p": {"electrons_per_atom": 5.5, "centre_eV": -1.1, "lower_mark_eV": -2.6, "upper_mark_eV": -0.3}}, "shares_within_0.3_eV_of_the_valence_band_top_percent": {"I 5p": 95, "Bi 6s": 4, "the rest": 1}, "shares_within_0.3_eV_of_the_conduction_band_bottom_percent": {"Bi 6p": 56, "I 5p": 33, "the rest": 10}, "shares_of_the_highest_filled_state_percent": {"I 5p": 93, "Bi 6s": 7, "the rest": 1}, "shares_of_the_lowest_empty_state_percent": {"Bi 6p": 57, "I 5p": 32, "the rest": 11}}, "structure": {"cell": {"a": 7.609, "c": 22.117}, "sites": [["Na", "3a", 0, 0, 0], ["Na", "3a", 0, 0, 0.4967], ["Li", "3a", 0, 0, 0.6664], ["Bi", "3a", 0, 0, 0.3238], ["I", "9b", 0.0038, 0.3318, 0.5812], ["I", "9b", -0.0029, 0.6484, 0.0749]], "relaxed_in": "r²SCAN+rVV10", "starting_structure": "a calculated one from the Alexandria database"}, "ground_state": {"method": "r²SCAN+rVV10", "program": "our DFT code", "energy_above_hull_meV_per_atom": 19, "magnetic_order": "none"}, "notes_on_the_results": {"notes": ["Part of Bi 6p lies far down, among the s bands, which pull its lower mark down to −9.3 eV, and can pull its centre too, which comes out at −3.22 eV, so neither is given as a value."]}, "run_times": {"this_property": ["Our DFT code, r²SCAN+rVV10 single point with density of states (10 atoms, 4×4×4 k-mesh, 9×9×9 k-mesh for the density of states): 61 s on 16 vCPUs (Intel Xeon)."]}}